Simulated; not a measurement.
{"formula": "C8H10Cu2I3NO2", "space_group": "P-1", "property": "spin–orbit splittings at the band edges", "method": {"name": "r²SCAN with spin–orbit coupling", "program": "dft", "known_error": "In our tests on 11 semiconductors with no atom heavier than tellurium, r²SCAN's split-off energies were typically 5% under the measured ones (in Carrier and Wei, arXiv:cond-mat/0403409), while its gaps are usually too narrow, and its spin splittings have had only one test against measurement (Sakano et al., arXiv:1205.3005)."}, "notes": ["The bands, and so the gap, were made self-consistent with spin–orbit coupling, with no atom moved.", "The crystal has an inversion, which with time reversal keeps every level twofold, so no band's spins are split.", "Coordinates of k are in the reciprocal axes of the conventional cell.", "The remaining notes are on the crystal's structure and ground state.", "r²SCAN binds monovalent Cu in halides too weakly against divalent Cu and the metal, by 0.3 to 0.5 eV for each Cu atom in our tests against measurement. So it makes the real CuCl, CuBr and CuI unstable, and halides with less Cu too stable.", "r²SCAN+rVV10 puts Cu's and Ag's filled d levels too high, so such a compound's gap is typically 0.6 to 1.1 eV too narrow, and can close."], "caution": "The crystal's structure or ground state is in some doubt; see the notes after the results.", "values": {"r²SCAN_gap_without_the_coupling_eV": 0.29, "r²SCAN_gap_with_the_coupling_eV": 0.27, "valence_top_at": "zone-boundary point k = (0, 0, 0.5)", "conduction_bottom_at": "zone-boundary point k = (0.5, 0.5, 0.5)", "valence_spin_splitting_meV": 0, "valence_spin_splitting_coefficient_α_eV_Å": 0, "conduction_spin_splitting_meV": 0, "conduction_spin_splitting_coefficient_α_eV_Å": 0}, "structure": {"cell": {"a": 8.041, "b": 8.552, "c": 10.907, "alpha": 87, "beta": 70.92, "gamma": 80}, "sites": [["N", "2i", 0.1431, 0.0159, 0.2759], ["H", "2i", 0.0787, 0.878, 0.1529], ["H", "2i", 0.1271, 0.7254, 0.4974], ["H", "2i", 0.1954, 0.1645, 0.3975], ["H", "2i", 0.2493, 0.0269, 0.7493], ["H", "2i", 0.3177, 0.4192, 0.5177], ["H", "2i", 0.2936, 0.2691, 0.6388], ["H", "2i", 0.3496, 0.8212, 0.231], ["H", "2i", 0.3721, 0.9752, 0.1136], ["H", "2i", 0.3647, 0.4473, 0.6648], ["H", "2i", 0.4105, 0.0039, 0.2628], ["Cu", "2i", 0.0708, 0.5712, 0.0617], ["Cu", "2i", 0.3633, 0.4459, 0.0659], ["C", "2i", 0.024, 0.963, 0.232], ["C", "2i", 0.0883, 0.8146, 0.5728], ["C", "2i", 0.0907, 0.1266, 0.3701], ["C", "2i", 0.1557, 0.9833, 0.7131], ["C", "2i", 0.214, 0.8718, 0.613], ["C", "2i", 0.3329, 0.9497, 0.2172], ["C", "2i", 0.3692, 0.3622, 0.5927], ["C", "2i", 0.4096, 0.8151, 0.5547], ["O", "2i", 0.4443, 0.7046, 0.4648], ["O", "2i", 0.4783, 0.1353, 0.4132], ["I", "2i", 0.1163, 0.54, 0.2902], ["I", "2i", 0.2024, 0.2553, 0.9677], ["I", "2i", 0.3509, 0.703, 0.9063]], "relaxed_in": "r²SCAN+rVV10", "starting_structure": "a measured one from the Crystallography Open Database"}, "ground_state": {"method": "r²SCAN+rVV10", "program": "dft", "energy_above_hull_meV_per_atom": 177, "magnetic_order": "none"}, "notes_on_the_results": {"notes": ["Without the coupling, neither edge is a threefold level that lies clear of the other bands, so no split-off energy is given.", "The remaining notes are on the crystal's structure and ground state.", "Its volume ends 7% smaller than in the measured structure from which it began. The calculation leaves out thermal and zero-point expansion.", "The ground state's band edges weren't searched for again with spin–orbit coupling, so its gap with that may be too wide."]}, "run_times": {"this_property": ["r²SCAN single point, 2 runs (52 atoms): 13 s (18 k-points) and 36 s (72 k-points) on 16 vCPUs (AMD EPYC).", "r²SCAN single point with band energies, 3 runs (52 atoms, 45 k-points): from 26 s (bands at 15 k-points) to 80 s (bands at 146 k-points) on 16 vCPUs (AMD EPYC), summing to 2.5 min.", "r²SCAN+SOC single point with band energies (52 atoms, 24 k-points, with a search for the band edges over many further k-points): 67 s on 16 vCPUs (AMD EPYC).", "Together these used 71 vCPU-minutes."]}}